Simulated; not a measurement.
{"formula": "MgZn2O3", "space_group": "Imm2", "property": "a calculation that gave no result", "of": {"calculation": "a switching path"}, "method": {"name": "a switching path, for the crystal as relaxed in r²SCAN", "program": "The DFT code for the ground state"}, "notes": ["The remaining notes are on the crystal's structure and ground state.", "The gap of an oxide of Zn, Cd, In or tetravalent Sn in r²SCAN is often half the real one."], "structure": {"cell": {"a": 3.231, "b": 9.662, "c": 4.536}, "sites": [["Mg", "2a", 0, 0, 0], ["Zn", "4d", 0, 0.3333, 0.9961], ["O", "2b", 0, 0.5, 0.7443], ["O", "4d", 0, 0.1656, 0.7481]], "relaxed_in": "r²SCAN", "starting_structure": "a calculated one from the Alexandria database"}, "ground_state": {"method": "r²SCAN", "program": "dft", "energy_above_hull_meV_per_atom": 47, "magnetic_order": "none"}, "notes_on_the_results": {"notes": ["The polarisation would be the change from a reference, a non-polar structure halfway to the reversed crystal, and each one that DFT was given couldn't be relaxed, or changed too far as it relaxed. The search found only far references, which take a large shear, or a shift of over 1.2 Å for some atom or 0.56 Å as a root mean square. A real crystal may well not switch by so long a route. Of three far references that were found, DFT was given only the nearest two."]}, "run_times": {"this_calculation": ["The learned potential PET-OMat, screening of polarisation-switching paths (6 atoms, 3 paths): 15 s on 4 vCPUs (AMD EPYC).", "r²SCAN relaxation, 4 runs (6 atoms): from 6 s (144 k-points, 2 steps) to 20 s (128 k-points, 13 steps) on 4 vCPUs (AMD EPYC), summing to 48 s.", "r²SCAN single point, 2 runs (6 atoms, 576 k-points): 7 s each on 4 vCPUs (AMD EPYC).", "Together these used 5.1 vCPU-minutes."]}}